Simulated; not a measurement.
{"formula": "SrAcPd2", "space_group": "Amm2", "property": "orbital make-up of the electronic states", "method": {"name": "r²SCAN, with Löwdin's projections of the states", "program": "our DFT code", "known_error": "In our tests on 61 crystals, our DFT code and VASP agreed within 0.05 eV on a centre and 1 point on a share nine times in ten, but another choice of orbitals often changes a share by 10 to 60% of itself, and typically moves a centre by 0.1 eV, or by 0.3 for an early metal's d and 0.7 for a metal's p."}, "notes": ["Our DFT code projects the states on free atoms' orbitals, made orthogonal by Löwdin's method, and our own script averages over energy, so counts and shares are approximate.", "A shell's centre is the mean energy of the middle 80% of its filled states, over all its element's atoms, and its marks are the means around their 10% and 90% points. Its count includes its share of the bonds, so a formally empty shell has one too.", "Energies are from the Fermi level, and states are counted down to −12 eV, or −17 for Ac 6d. A shell may have gaps between its marks, so its centre is a mean and needn't be a level. Weight in a distant band can pull a mark far out, and the centre too.", "Densities of states are of both spins, and are converged to about 5%, except beside narrow peaks and in dips. Those at the Fermi level are averaged over about 0.1 eV, so beside a steep edge they take in its tail.", "The rest of the states lies in shells that aren't named, such as most elements' outer s, or in no orbital, as between the atoms. Most metals' empty p shells aren't projected on, so their neighbours' counts and shares take in part of that weight.", "The empty d shell of Sr is projected on for the shares, and not for the counts.", "The d shells of Sr and Ac are wide enough to take in part of the neighbours' states, so their weight in the filled states and at the Fermi level can be too high.", "The f shell of Ac is empty in the free atom, so its count is mixed in from other states, and its weight in the filled states and at the Fermi level depends much on the projection.", "The values leave out spin–orbit coupling."], "structure": {"cell": {"a": 4.604, "b": 4.173, "c": 11.539}, "sites": [["Sr", "2a", 0, 0, 0], ["Ac", "2b", 0.5, 0, 0.2723], ["Pd", "2a", 0, 0, 0.7188], ["Pd", "2b", 0.5, 0, 0.5619]], "relaxed_in": "r²SCAN", "starting_structure": "a calculated one from the Alexandria database"}, "values": {"filled_shells": {"Ac 6d": {"electrons_per_atom": 2.2, "centre_eV": -2.27, "lower_mark_eV": -3.9, "upper_mark_eV": -0.3}, "Ac 5f": {"electrons_per_atom": 0.3, "centre_eV": -2.35, "lower_mark_eV": -3.7, "upper_mark_eV": -0.3}, "Pd 4d": {"electrons_per_atom": 9.4, "centre_eV": -3.02, "lower_mark_eV": -3.8, "upper_mark_eV": -2.2}}, "states_at_the_fermi_level_per_eV_per_atom": 0.52, "mean_states_per_eV_per_atom_in_ranges_from_the_fermi_level": {"−1.5 to 0 eV": 0.43, "−0.3 to 0 eV": 0.44, "0 to 0.3 eV": 0.61, "0 to 1.5 eV": 0.79}, "shares_at_the_fermi_level_percent": {"Ac 6d": 39, "Sr 4d": 20, "Pd 4d": 9, "Ac 5f": 5, "the rest": 26}, "states_at_the_fermi_level_per_eV_per_atom_of_its_element": {"Sr 4d": 0.42, "Ac 6d": 0.8, "Ac 5f": 0.11, "Pd 4d": 0.093}}, "ground_state": {"method": "r²SCAN", "program": "our DFT code", "energy_above_hull_meV_per_atom": 0, "magnetic_order": "none"}, "notes_on_the_results": {"notes": ["Within 1.5 eV of the Fermi level the density of states, per eV and atom and averaged over about 0.1 eV, is highest (1.20) at +1.45 eV. Within 1.5 eV of the Fermi level it is lowest (0.066) at −0.80 eV."]}, "run_times": {"this_property": ["Our DFT code, r²SCAN single point with density of states, 2 runs (4 atoms, 648 k-points, 4,046-point k-mesh for the density of states): 23 to 46 s each on 16 vCPUs.", "Of these, the runs added for the analysis of the shells (methods run: r²SCAN) used 6.1 vCPU-minutes.", "Of these, the runs added for the analysis of the Fermi level (methods run: r²SCAN) used 12 vCPU-minutes.", "A calculation may also rest on runs that weren't added for it."]}}